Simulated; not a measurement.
{"formula": "BaCr10S16", "space_group": "P-1", "property": "refractive index and optical absorption", "method": {"name": "r²SCAN by independent particles, moved to HSE06's gap, without excitons, local fields, phonons or spin–orbit coupling", "program": "dft", "known_error": "We have no test on magnets, and in our tests on 54 other crystals with direct gaps over 1.2 eV, it missed the refractive index measured below the gap by 3% on average."}, "notes": ["In a magnet one shift for all transitions is crude, and those within an ion's own shell, which colour many such crystals, are missing. Its magnetic order, with its orbitals, has less symmetry than the given structure, and so adds to any difference between polarisations. Domains, or warmth, would average that part out.", "But for a few atoms, the crystal's cell is nearly 2 copies of a smaller one. The smaller cell's bands and phonon branches are folded into this one's zone, so a gap may be direct, or a state or mode lie at Γ, only by that folding.", "HSE06 can open a false gap in a magnetic chalcogenide, pnictide or intermetallic compound of V, Cr, Fe, Co or Ni that is really a metal, or make a real gap far too wide: in one of our tests three times the measured one.", "The onsets share the error of HSE06's gap. In our tests on 44 magnetic insulators of 3d metals, HSE06 missed the measured gap, mostly an edge of absorption, by 0.7 eV on average, and was usually too wide.", "Coordinates of k are in the reciprocal axes of the conventional cell.", "The remaining notes are on the crystal's structure and ground state.", "r²SCAN can choose the wrong magnetic order, or give one to a crystal that really has none."], "caution": "The crystal's structure or ground state is in some doubt; see the notes after the results.", "values": {"refractive_index_at_long_wavelengths": 2.92, "electronic_permittivity": 8.51, "refractive_index_at_589_nm": 3.48, "refractive_index_at_589_nm_by_polarisation": {"at 11° from b": 3.34, "nearly perpendicular to the ab plane": 3.45, "along a": 3.63}, "birefringence_at_long_wavelengths": 0.135, "birefringence_at_589_nm": 0.286, "abbe_number": null, "onset_of_direct_absorption_at_1_per_μm_eV": 2.2, "onset_above_band_gap_eV": 0.16, "onset_of_direct_absorption_at_10_per_μm_eV": 2.41, "direct_absorption_at_589_nm_per_μm": 0, "efficiency_of_an_ideal_solar_cell_0.5_μm_thick_by_direct_absorption_percent": 17.0}, "structure": {"cell": {"a": 6.909, "b": 9.1, "c": 9.274, "alpha": 71.96, "beta": 68.11, "gamma": 79.05}, "sites": [["Ba", "1a", 0, 0, 0], ["Cr", "1b", 0, 0, 0.5], ["Cr", "1f", 0.5, 0, 0.5], ["Cr", "2i", 0.1604, 0.3161, 0.5208], ["Cr", "2i", 0.1836, 0.5863, 0.8383], ["Cr", "2i", 0.3161, 0.4087, 0.1622], ["Cr", "2i", 0.3405, 0.6829, 0.4775], ["S", "2i", 0.0406, 0.5226, 0.6581], ["S", "2i", 0.1297, 0.8296, 0.325], ["S", "2i", 0.1585, 0.335, 0.0121], ["S", "2i", 0.2104, 0.8479, 0.6554], ["S", "2i", 0.2892, 0.1521, 0.3458], ["S", "2i", 0.338, 0.662, 0.9891], ["S", "2i", 0.3692, 0.1705, 0.675], ["S", "2i", 0.46, 0.4778, 0.3417]], "relaxed_in": "r²SCAN", "starting_structure": "a calculated one from the Materials Project"}, "ground_state": {"method": "r²SCAN", "program": "dft", "energy_above_hull_meV_per_atom": 0, "magnetic_order": "ferrimagnetic"}, "notes_on_the_results": {"notes": ["Every transition is moved up by 0.72 eV, which makes the least direct gap 2.15 eV, as in HSE06. The band gap in HSE06 is 2.04 eV, and without phonons nothing is absorbed between the two.", "The transition across r²SCAN's least direct gap, at a point near k = (0, 0.06, 0.1), is weak: its Kane energy 2|p|²/m is 0.01 eV, as a mean over polarisations. That is summed over the 2 transitions within about 0.03 eV of the lowest. The first transition at that point whose mean Kane energy is 1 eV or more lies 0.41 eV higher.", "Some polarisation reaches 1 per μm at 2.17 eV, and at 2.31 eV all of them do, a spread of 0.14 eV. The first polarisation lies at 27° from c and the last at 32° from b, 85° apart.", "Up to 9 eV, the mean ε₂, smoothed, has peaks of 9.3 at 3.1 eV and 9.4 at 5.0 eV.", "The mean index rises by 0.4848 from 656 to 486 nm, for an Abbe number of 5.1, which doesn't count, since the crystal absorbs at or near those wavelengths.", "Sunlight (AM1.5G) offers 13.6 mA/cm² above the band gap of 2.04 eV, of which a film 500 nm thick on a mirror, with no reflection at its front, absorbs 10.6 by direct transitions. With only the radiative loss of a perfect absorber with that gap, a film's efficiency would be 17.0%.", "The remaining notes are on the crystal's structure and ground state.", "Its opposed Cr moments are equal, as in an antiferromagnet, and it counts as ferrimagnetic only because no symmetry relates their sites.", "In its magnetic order, a distortion shifts atoms by up to 0.06 Å, which is averaged out in the structure that is given.", "Without a U, the gap in r²SCAN of a compound with moments on an open d shell can be several times too narrow."]}, "run_times": {"this_property": ["HSE06 single point with band energies (27 atoms, 18 k-points, bands at 10 k-points, spin-polarised): 2.5 min on 32 vCPUs (AMD EPYC).", "r²SCAN single point with independent-particle optics, 2 runs (27 atoms, 80 k-points, spin-polarised): 2.9 min (1 k-point for the optics, 93 empty bands) and 68 min (155 empty bands) on 16 vCPUs (AMD EPYC).", "Together these used 20 vCPU-hours."]}}